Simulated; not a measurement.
{"formula": "MnPtPaO6", "space_group": "C2/c", "property": "lattice thermal conductivity", "of": {"temperature_K": 300}, "method": {"name": "the phonons' Boltzmann equation with three-phonon, four-phonon and isotope scattering but none by spins, and wave-like tunnelling between branches, on forces from r²SCAN", "program": "The DFT code, phono3py 4.13 and FourPhonon 1.3, with our own scripts for the force constants", "known_error": "In our test of r²SCAN near 300 K on 44 crystals that are bonded in three dimensions, it lay typically 13% above single crystals' measured values and 50% above polycrystals', and one in ten was off by a factor of 2. None of those was a metal or a magnet, or held hydrogen."}, "notes": ["The crystal is taken as perfectly ordered, and any mixing of its elements on one kind of site, as in a solid solution, would usually lower the conductivity, and greatly if their masses differ widely.", "The conductivity is a mean over directions, for the perfect lattice as it is at 0 K, whether or not that survives to this temperature.", "The force constants were fitted to the forces in 40 randomly displaced supercells, with Born charges found by perturbation theory with PBEsol+U, on the crystal as relaxed in that, with a U of 3.9 eV on Mn.", "The forces are those of the antiferromagnetic state that was calculated, at 0 K. Heat that the spins carry is left out, and so is their scattering of phonons. That scattering would lower the lattice's part, above all where the spins are disordered. In our test at 300 K, MnF₂, MnO and MnTe, and NiO and Fe₂O₃ with a U, came out at 0.7 to 1.4 times their measured conductivities, but Cr₂O₃ at 3.4 times.", "The strongest bonds set the cubic forces' share, which says little of a loosely held atom.", "The carriers' medians are weighted by the heat that each mode carries, and that of the free path needn't be the product of the other two. These medians follow whichever modes still carry the heat, so more scattering can raise them.", "Branches are counted from the lowest at each wavevector.", "The phonons' mesh has 350 wavevectors, and a listed mode's share of the heat is that of all its equivalent wavevectors together. The modes nearest Γ also stand for the longer waves that the mesh misses, so their shares, and those of the lowest frequencies, depend on the mesh.", "Tunnelling between branches is in the conductivity, and is left out of the shares of the heat and of the medians.", "The heat capacity and the diffusivity too are the vibrations' alone.", "Pa is taken as one isotope, and the defects that radioactive decay leaves in a real crystal, which lower its conductivity, are left out.", "Wavevectors q are in the reciprocal axes of the conventional cell. After ≡ comes the shortest equivalent one.", "The vibrations are calculated without spin–orbit coupling, which can shift them with such heavy atoms.", "The remaining notes are on the crystal's structure and ground state.", "Few compounds of Pa have been made, so a missing competing phase is likelier than usual.", "r²SCAN can choose the wrong magnetic order, or give one to a crystal that really has none."], "caution": "The crystal's structure or ground state is in some doubt; see the notes after the results.", "structure": {"cell": {"a": 5.126, "b": 9.395, "c": 8.942, "beta": 90.94}, "sites": [["Mn", "4a", 0, 0, 0], ["Pt", "4e", 0, 0.3491, 0.25], ["Pa", "4e", 0, 0.6764, 0.25], ["O", "8f", 0.1525, 0.1876, 0.3728], ["O", "8f", 0.1758, 0.1462, 0.8789], ["O", "8f", 0.1839, 0.499, 0.3775]], "relaxed_in": "r²SCAN", "starting_structure": "a calculated one from the Alexandria database"}, "values": {"conductivity_W_per_m_K": 5.3, "conductivity_by_axis_W_per_m_K": {"a": 6.8, "b": 4.5, "c": 4.5}, "isotopically_pure_conductivity_W_per_m_K": 5.3, "conductivity_in_100_nm_grains_W_per_m_K": 3.8, "conductivity_by_axis_within_one_100_nm_grain_W_per_m_K": {"a": 4.7, "b": 3.3, "c": 3.5}, "frequency_below_which_heat_is_carried_in_100_nm_grains_cm-1": {"50%": 74, "90%": 286}, "percent_of_heat_by_the_lowest_three_branches_in_100_nm_grains": 49, "lattice_thermal_diffusivity_mm2_per_s": 2.0, "isochoric_heat_capacity_MJ_per_m3_K": 2.68, "heat_carriers": {"median_free_path_nm": 27, "median_speed_km_per_s": 2.2, "median_lifetime_ps": 12, "percent_of_heat_capacity_that_carries_half_the_heat": 1.2}, "frequency_below_which_heat_is_carried_cm-1": {"50%": 59, "90%": 256}, "percent_of_heat_by_frequency_cm-1": {"0 to 50": 40, "50 to 100": 32, "100 to 150": 10, "150 to 200": 4, "200 to 250": 4, "250 to 300": 4, "300 to 350": 2, "over 350": 4}, "percent_of_heat_by_branch": {"1": 21, "2": 23, "3": 19, "4": 5, "5": 3, "6": 3, "7 to 54": 27}, "modes_that_carry_the_most_heat": [{"branch": 3, "at": "q = (1/7, 0, 0)", "equivalent_wavevectors": 2, "frequency_cm-1": 51, "speed_km_per_s": 5.3, "lifetime_ps": 29, "percent_of_heat": 4.0}, {"branch": 1, "at": "q = (1/7, 0, 0)", "equivalent_wavevectors": 2, "frequency_cm-1": 27, "speed_km_per_s": 3.0, "lifetime_ps": 63, "percent_of_heat": 2.9}, {"branch": 1, "at": "q = (0, 1/5, 1/5)", "equivalent_wavevectors": 4, "frequency_cm-1": 22, "speed_km_per_s": 2.1, "lifetime_ps": 95, "percent_of_heat": 2.8}, {"branch": 2, "at": "q = (0, 0, 1/5)", "equivalent_wavevectors": 2, "frequency_cm-1": 23, "speed_km_per_s": 3.3, "lifetime_ps": 56, "percent_of_heat": 2.3}, {"branch": 2, "at": "q = (0, 1/5, 0)", "equivalent_wavevectors": 2, "frequency_cm-1": 23, "speed_km_per_s": 3.2, "lifetime_ps": 62, "percent_of_heat": 2.2}, {"branch": 2, "at": "q = (0, 1/5, 1/5)", "equivalent_wavevectors": 4, "frequency_cm-1": 30, "speed_km_per_s": 3.2, "lifetime_ps": 32, "percent_of_heat": 2.2}, {"branch": 3, "at": "q = (1/7, 1/5, 0)", "equivalent_wavevectors": 4, "frequency_cm-1": 62, "speed_km_per_s": 4.6, "lifetime_ps": 12, "percent_of_heat": 1.9}, {"branch": 2, "at": "q = (1/7, 0, 0)", "equivalent_wavevectors": 2, "frequency_cm-1": 29, "speed_km_per_s": 3.0, "lifetime_ps": 40, "percent_of_heat": 1.8}], "heat_capacity_weighted_anharmonic_linewidth_percent_of_frequency": 1.3, "cubic_forces_at_classical_thermal_displacements_percent_of_harmonic": 15, "four_phonon_percent_of_heat_carrying_phonons_scattering": 3, "tunnelling_percent_of_conductivity": 6}, "ground_state": {"method": "r²SCAN", "program": "dft", "energy_above_hull_meV_per_atom": 189, "magnetic_order": "antiferromagnetic"}, "notes_on_the_results": {"notes": ["The conductivity would be 3% higher without four-phonon scattering, and unchanged in the relaxation-time approximation.", "Our own correction for the longest sound waves, which phono3py's mesh samples poorly, gives 14% of the conductivity.", "The grains' walls are taken to scatter every phonon. The conductivity in grains includes 0.31 W/(m K) of tunnelling, which was calculated again with the walls' scattering added to the modes' widths. The values by axis within one grain include tunnelling.", "Tunnelling isn't calculated again for the mean values without four-phonon scattering and with one isotope of each element, but is held at 0.31 W/(m K).", "By the fitted force constants, the lowest optical mode at Γ is 76 cm⁻¹, with 81% of its kinetic energy on Pa and 10% on O; and the lowest mode of the waves that double the cell, at the zone-boundary point q = (1, 0, 0) ≡ (0, 1, 0), is 41 cm⁻¹, moving the atoms mostly along c, with 79% of its kinetic energy on Pa and 14% on Mn. A mode can be low because its atoms are heavy, so these shares needn't show which atom is held most loosely.", "A separate calculation of its harmonic spectrum, by frozen waves, found no imaginary mode at its own wavevectors.", "The remaining notes are on the crystal's structure and ground state.", "The crystal's relaxation began in space group P-31c with 18 atoms in the primitive cell, and didn't keep that symmetry.", "Against the structure on which the magnetic orders were first compared, the lowest one's relaxation strains the crystal by up to 3.2% and shifts atoms by up to 0.19 Å.", "The ground state's band edges weren't searched for again with spin–orbit coupling, so its gap with that may be too wide.", "Without a U, the gap in r²SCAN of a compound with moments on an open d shell can be several times too narrow."]}, "run_times": {"this_property": ["Drawing of randomly displaced supercells: 3 s on 4 vCPUs (AMD EPYC).", "r²SCAN single point, 44 runs (spin-polarised): from 32 s (144 atoms, 4 k-points) to 14 min (180 atoms, 9 k-points) on 16 vCPUs, summing to 95 min.", "PBEsol+U single point, 2 runs (36 atoms, 24 k-points, spin-polarised): 54 to 61 s each on 4 vCPUs (Intel Xeon).", "PBEsol+U single point, 2 runs (36 atoms, spin-polarised): 27 s (96 k-points) and 39 s (90 k-points) on 16 vCPUs.", "PBEsol+U search for the lowest filling of the orbitals (36 atoms, 12 k-points, spin-polarised, light settings): 47 s on 4 vCPUs (Intel Xeon).", "PBEsol+U relaxation (36 atoms, 54 k-points, spin-polarised, 7 steps): 2.5 min on 16 vCPUs (Intel Xeon).", "PBEsol+U single point with band energies, 3 runs (36 atoms, 90 k-points, spin-polarised): from 26 s (bands at 21 k-points) to 49 s (bands at 121 k-points) on 16 vCPUs, summing to 2.0 min.", "PBEsol+U DFPT permittivity and Born charges with their ground state (36 atoms, 90 k-points, 360-point k-mesh for the field's response in a reduced basis, spin-polarised): 17 min on 32 vCPUs (Intel Xeon).", "phono3py and FourPhonon, phonon Boltzmann transport with three-phonon scattering and randomly sampled four-phonon processes, after a fit of force constants to given forces (18 atoms, 350 three-phonon q-points): 3.5 min on 16 vCPUs (AMD EPYC).", "Together these used 37 vCPU-hours."]}}